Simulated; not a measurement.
{"formula": "AgCoO2", "space_group": "P6_3/mmc", "property": "point defect", "of": {"defect": "Ni on Co's site"}, "method": {"name": "r²SCAN supercell at one k-point, searched from several starting structures in PBEsol, relaxed in VASP, given its energies by single points in our DFT code, corrected for its size, and set against HSE06's band edges", "program": "VASP 6.6.1 for the supercells' structures, with our DFT code for their energies, our DFT code for the band edges and the permittivity, and pydefect 0.10.1 for the correction", "known_error": "Twenty-nine levels of Ti to Cu, nearly all in tetrahedral semiconductors, were 0.2 eV from measured ones on average, but both in gaps of over 3.5 eV were 0.8 too high; formation energies were 0.5 eV off for Schottky and Frenkel pairs, nearly all in halides, and a like calculation of neutral oxygen vacancies was 0.8 eV off. All those tests but the oxygen vacancies' had VASP's energies for the supercells, and not our DFT code's. The cells weren't relaxed again in our DFT code, which would usually change the energies only slightly. A capture's relaxation and emission peak are more sensitive to that."}, "notes": ["Charges from +1 to −3 were calculated, in a supercell of 96 atoms whose images lie 9.9 Å apart. There, at one mean-value k-point, away from Γ, VASP relaxed 26 defect structures with PBEsol, and then, with r²SCAN, the best at each charge that the defect held. A relaxation stops, often at its first step in the second functional, once it is predicted to gain under 4 meV more in the first or 8 meV in the second, and that gain is counted. One that runs out of steps may have up to 50 meV left. The size correction (after Kumagai and Oba) uses a static permittivity of 11.3 to 13.0 by axis.", "Where Ni has a partly filled d or f shell, its levels are less sure, since r²SCAN misplaces such a shell.", "Only the nearest neighbours are listed, so longer bonds may be left out. The host's Co may turn high-spin beside a defect, which wasn't sought, so lower states may have been missed. HSE06 may make the gap of a non-magnetic compound of Co far too wide, as it does pyrite's by over 1 eV, so levels may lie nearer one edge or both than is given. The edges' error also passes into the formation energies of charged states, and of those with a shallow or localised carrier.", "The remaining notes are on the crystal's structure and ground state.", "r²SCAN puts Cu's and Ag's filled d levels too high, so such a compound's gap is typically 0.8 to 1.5 eV too narrow, and can close."], "caution": "Some of these results are doubtful; see the notes after them.", "structure": {"cell": {"a": 2.859, "c": 12.282}, "sites": [["Ag", "2c", "1/3", "2/3", 0.25], ["Co", "2a", 0, 0, 0], ["O", "4f", "1/3", "2/3", 0.0778]], "relaxed_in": "r²SCAN", "starting_structure": "a calculated one from the Materials Project"}, "values": {"host_band_gap_eV": 2.76, "stable_charges": [1, 0, -1], "transition_levels": [{"charges": "+1/0", "above_valence_band_eV": 1.37, "below_conduction_band_eV": 1.4}, {"charges": "0/-1", "above_valence_band_eV": 1.78, "below_conduction_band_eV": 0.98}], "formation_energy_with_fermi_level_at_valence_band_top_eV": {"+1": -1.09, "0": 0.27, "-1": 2.06}, "formation_energy_with_fermi_level_in_mid_gap_eV": 0.27, "growth_for_these_energies": {"favours_the_defect": "most", "chemical_potentials_from_elements_at_0_K_eV": {"Ni": -1.24, "Co": -1.79}, "in_equilibrium_with": ["elemental Ag", "O₂ gas at 1000 K and 1 bar", "solid NiO from the Materials Project"]}, "unpaired_electrons": {"+1": 0, "0": 1, "-1": 2}, "capture_of_a_carrier": {"charge_before": 1, "captures": "electron", "zero_phonon_line_eV": 1.4, "relaxation_energy_eV": 0.23, "mean_phonon_energy_meV": 65, "huang_rhys_factor": null, "classical_barrier_to_nonradiative_capture_eV": null, "emission_peak_if_radiative_eV": 1.17, "emission_width_at_300_K_eV": 0.31}}, "ground_state": {"method": "r²SCAN", "program": "our DFT code", "energy_above_hull_meV_per_atom": 0, "magnetic_order": "none"}, "notes_on_the_results": {"notes": ["Aligned by the mean electrostatic potential, HSE06's valence-band top lies 1.18 eV below r²SCAN's, and its conduction-band bottom 0.53 eV above r²SCAN's, whose gap is 1.06 eV with the supercell's settings. Unless it is said below, a deep level stays put while those edges move, so its depth changes by that edge's shift.", "The formation energies and levels are from single points in our DFT code with r²SCAN, at the same k-point, on the structures that VASP relaxed: the perfect cell's and the defect's at charges of +1, 0, −1 and −3. The elements' energies are our DFT code's too, as the chemical potentials are. The structures, the spins, the orbitals that decide which states count and the relaxation that follows a capture are VASP's. So are r²SCAN's own gap and band edges above. Any other structure's energy is VASP's, plus the two codes' difference at the nearest of those charges.", "At a charge of −1, with two unpaired electrons and 78% of the atoms' spin on one Ni, it has 6 O at 2.00 Å, where Co had 6 O at 1.91 Å. At a charge of 0, with one unpaired electron and 70% of the atoms' spin on one Ni, it has 6 O at 1.92 to 2.01 Å, where Co had 6 O at 1.91 Å. At a charge of +1, it has 6 O at 1.90 Å, where Co had 6 O at 1.91 Å.", "At a charge of +1 the defect can capture an electron from the conduction-band bottom, which frees 1.40 eV. The atoms then move, by 0.9 amu^½ Å in mass-weighted distance, and give 0.23 eV to phonons, so the emission peaks at 1.17 eV. Of that relaxation, 0.03 eV is the correction for the cell's size, mostly for the ions' polarisation beyond it. The motion and its forces are only those within the cell. By the forces that set off that motion, the phonons' mean energy is 65 meV. That makes the band 0.28 eV wide at half its height in the cold, and 0.31 eV at 300 K. The classical barrier to capture and the Huang–Rhys factor are too sensitive to the small forces that were left on the initial structure to be given. Any error in HSE06's gap passes into these energies. Stiff modes rule the phonons' mean energy, so a Huang–Rhys factor made from it would be a lower bound. This isn't the light of a transition within Ni's own d or f shells, which wasn't calculated. In our tests in GaN, this method's emission peaks were 0.15 to 0.9 eV too low.", "With the Fermi level at the valence-band top, the formation energy is 11.10 eV at a charge of −3. By these runs that charge is never stable, and in a larger cell the defect may not keep it.", "O₂ is taken as no richer than at 1000 K and 1 bar, and all else is at 0 K. With the Fermi level less than 1.09 eV above the valence-band top, or less than 0.71 eV below the conduction-band bottom, its energy is below zero, so it would form until it had pushed the Fermi level back."]}, "run_times": {"this_property": ["Our DFT code, r²SCAN single point (8 atoms, 128 k-points): 3 s on 4 vCPUs (AMD EPYC 9R45).", "Our DFT code, HSE06 single point with band energies (8 atoms, 300 k-points, bands at 4 k-points): 50 s on 16 vCPUs (Intel Xeon).", "Our DFT code, r²SCAN single point with band energies (8 atoms, 300 k-points, bands at 4 k-points): 6 s on 4 vCPUs (Intel Xeon).", "Our DFT code, r²SCAN DFPT Γ-point phonons, permittivity and Born charges with their ground state (8 atoms, 363 k-points, further k-points of its own for the field's response): 21 s on 16 vCPUs (AMD EPYC).", "pydefect, finite-size charge corrections, 28 runs: 2 to 4 s each on 4 vCPUs, summing to 66 s.", "Our DFT code, r²SCAN single point, 5 runs (96 atoms, 1 k-point): from 63 s (charged cell) to 3.2 min (spin-polarised, charged cell) on 4 vCPUs (Intel Xeon), summing to 9.8 min.", "Its runs, timed or not, include those on the perfect crystal, and any on an element, but not those behind its hull of competing phases."]}}